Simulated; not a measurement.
{"title": "CH₃(g) + H* → CH₄(g), at a surface N adatom on H-covered GaN(0001)-2×2 with N adatoms", "sort": "abstraction by a radical", "process": "epitaxy on GaN from the vapour, or its doping, pretreatment or contamination", "equation": "CH₃(g) + H* → CH₄(g)", "surface": "H-covered GaN(0001)-2×2 with N adatoms: the face that ends in Ga, with one adatom over a hollow and one rest atom in each 2×2 unit. Each dangling bond bears H. The site is a surface N atom. In the equation, * marks a group on the surface.", "molecules": ["the methyl radical"], "series": [{"series": "abstraction by a radical, as the reaction changes (crystal: GaN; face: (0001)-2×2 with N adatoms; cover of the other sites: H; at a surface N adatom)", "what_changes": "the reaction", "here": "CH₃(g) + H* → CH₄(g)"}, {"series": "abstraction by a radical, as the face changes (reaction: CH₃(g) + H* → CH₄(g); crystal: GaN; cover of the other sites: H)", "what_changes": "the face", "here": "(0001)-2×2 with N adatoms, at a surface N adatom"}, {"series": "abstraction by a radical, as the crystal changes (reaction: CH₃(g) + H* → CH₄(g); face: (0001)-2×2 with N adatoms; cover of the other sites: H; at a surface N adatom)", "what_changes": "the crystal", "here": "GaN"}], "method": {"slab": "The slab has 8 atomic layers, and was built at the bulk's r²SCAN+rVV10 lattice constants. Its lowest two layers are held, as is the underside's ending of H on three dangling bonds in four and BF₃ on the fourth. The top's reconstruction and cover were chosen, and weren't tested against others. For this record DFT relaxed all but the 45 held atoms of the slab's 126 (Ga₄₈B₃N₅₁H₁₅F₉), in a periodic cell of 11.01 by 11.01 Å at 120° (1.05 nm²) that is 27.5 Å high.", "dft": "Plane-wave PAW DFT in our DFT code, with a cutoff of 570 eV (around which the plane waves fade out), a 2×2 mesh of k-points shifted from Γ by 0.5 and 0.5 of a step, Gaussian smearing of 0.02 eV and a dipole correction. Each gas is one molecule in a box, at the same cutoff. Structures were converged on r²SCAN+rVV10's own forces, to 0.03 eV/Å unless a doubt says otherwise, by our optimiser, in which a learned potential only chooses the next point. Each energy is then a single point with a search for lower electronic states, magnetic ones included. The values in HSE06-D3(BJ), rev-vdW-DF2, RPBE and ωB97M-V are such single points on r²SCAN+rVV10's structures, and not those methods' own minima or saddles. RPBE has no dispersion term, so can put a state that dispersion binds, as it does a large adsorbed molecule, far too high.", "search": "Paths were searched with the potential PET-MAD (PET-MAD-S 1.6, learned from r²SCAN without spin), with D3(BJ) added. From 1 choice of reacting atoms it relaxed 99 poses with the bonds half made, tried to climb from 5 of them to saddles, and drove the bonds from 10 other starts, and found 14 paths, repeats included. 2 of the lowest paths were then tried in DFT. The record gives one that runs downhill from the gas if there is one, and otherwise the lowest, preferring those without side reactions. Each saddle has a negative curvature in DFT, and was followed down on both sides. A lower path, or another reaction altogether, may exist. Any barrier between the gas and the path's start wasn't searched for in DFT.", "zero_point_terms": "They are harmonic, from the vibrations of 9 atoms at and around the reacting bonds, with all the others held. Each is for r²SCAN+rVV10's own states, and needn't suit a method whose value is between others.", "warnings": "The optimiser's points go through the program's interface for dynamics, which can warn of a trajectory's energy whenever the search jumps to an unrelated structure. A real change of electronic state at a given structure shows against its single point, and is then listed as a doubt."}, "known_errors": ["This sort of step missed our check against measurements. Against 3 measured activation energies for an H atom to take hydrogen from silicon or diamond, with zero-point terms added and the lowest of our mechanisms for each, r²SCAN+rVV10 was off by 0.15 eV on average (131% of their mean size), and too low in each. Most of that error is diamond's, as silicon has almost no barrier.", "In 94 random steps of this kind, a second search with two to four times the tries found a path more than 0.1 eV lower, or one with no barrier, in 6, where barriers averaged 1.0 eV. Six slower ones hadn't ended, and neither search can find a mechanism that wasn't among its routes.", "On our structures, mostly of non-metals, VASP's single points repeated 133 of r²SCAN+rVV10's barriers to 0.008 eV on average (1% of their mean size), and 159 reaction energies to 0.012 eV (1%). A finer k-mesh moved such values by under 0.01 eV on average (under 1%), and by 0.17 eV at most.", "Energies are electronic ones, extrapolated to no smearing, with no zero-point, thermal or entropy terms and no spin–orbit coupling. They hold for this slab and coverage, and the slab's size wasn't varied for this case."], "doubts": ["Some of these results are doubtful; see the notes after them."], "reacting_bonds": {"site_and_mechanism": "the radical bonds to the H atom", "bonds_to_form": ["C127–H125"], "bonds_to_break": ["N119–H125"]}, "outcome": "One saddle was found on the path.", "values": [{"quantity": "barrier", "definition": "The energy of the saddle less that of the adsorbed complex. The path itself starts 0.88 eV above the latter, and no barrier between those two was calculated.", "eV": {"r²SCAN+rVV10": 1.35, "HSE06-D3(BJ)": 1.43, "rev-vdW-DF2": 1.08, "RPBE": 0.83, "ωB97M-V": 1.65}, "agreement": "The slab's 4 methods with dispersion span 0.57 eV, or 42% of r²SCAN+rVV10's value.", "zero_point_term_to_add_eV": {"r²SCAN+rVV10": -0.15}}, {"quantity": "saddle's energy from the gas", "definition": "The energy of the saddle less that of the reactants apart. It's negative where the saddle lies below the gas's level.", "eV": {"r²SCAN+rVV10": 0.36, "HSE06-D3(BJ)": 0.38, "rev-vdW-DF2": 0.18, "RPBE": 0.39, "ωB97M-V": 0.6}, "agreement": "The slab's 4 methods with dispersion agree on the sign, and span 0.42 eV, or 117% of r²SCAN+rVV10's value. RPBE, without dispersion, has the same sign as r²SCAN+rVV10.", "zero_point_term_to_add_eV": {"r²SCAN+rVV10": -0.03}}, {"quantity": "reverse barrier", "definition": "The energy of the saddle less that of the path's end.", "eV": {"r²SCAN+rVV10": 0.28, "HSE06-D3(BJ)": 0.28, "rev-vdW-DF2": 0.23, "RPBE": 0.36, "ωB97M-V": 0.42}, "agreement": "The slab's 4 methods with dispersion span 0.19 eV, or 68% of r²SCAN+rVV10's value.", "zero_point_term_to_add_eV": {"r²SCAN+rVV10": -0.14}}, {"quantity": "adsorption energy, with the surface already a radical", "definition": "The energy of the adsorbed complex less that of the reactants apart. In that state the surface already has unpaired spins, so the gas isn't merely adsorbed. Only places near the reacting sites were searched.", "eV": {"r²SCAN+rVV10": -0.98, "HSE06-D3(BJ)": -1.05, "rev-vdW-DF2": -0.9, "RPBE": -0.45, "ωB97M-V": -1.05}, "agreement": "The slab's 4 methods with dispersion agree on the sign, and span 0.15 eV, or 15% of r²SCAN+rVV10's value. RPBE, without dispersion, has the same sign as r²SCAN+rVV10.", "zero_point_term_to_add_eV": {"r²SCAN+rVV10": 0.12}}, {"quantity": "reaction energy", "definition": "The energy of the products apart less that of the reactants apart. It's negative where the step releases energy. The surface after was relaxed from this path's end, and may not be in its lowest form.", "eV": {"r²SCAN+rVV10": 0.17, "HSE06-D3(BJ)": 0.21, "rev-vdW-DF2": 0.04, "RPBE": 0.0, "ωB97M-V": 0.26}, "agreement": "The slab's 4 methods with dispersion agree on the sign, and span 0.22 eV, or 129% of r²SCAN+rVV10's value.", "zero_point_term_to_add_eV": {"r²SCAN+rVV10": 0.09}}, {"quantity": "reaction energy before anything leaves", "definition": "The energy of the path's end less that of the reactants apart.", "eV": {"r²SCAN+rVV10": 0.08, "HSE06-D3(BJ)": 0.1, "rev-vdW-DF2": -0.05, "RPBE": 0.03, "ωB97M-V": 0.18}, "agreement": "The slab's 4 methods with dispersion disagree on the sign, and span 0.23 eV.", "zero_point_term_to_add_eV": {"r²SCAN+rVV10": 0.11}}, {"quantity": "desorption energy of what leaves", "definition": "The energy of the products apart less that of the path's end. It includes the surface's relaxation afterwards, and no barrier to it was searched for.", "eV": {"r²SCAN+rVV10": 0.08, "HSE06-D3(BJ)": 0.11, "rev-vdW-DF2": 0.09, "RPBE": -0.03, "ωB97M-V": 0.08}, "agreement": "The slab's 4 methods with dispersion agree on the sign, and span 0.03 eV.", "zero_point_term_to_add_eV": {"r²SCAN+rVV10": -0.02}}], "rate_constants": {"about": "log₁₀ of rates in s⁻¹ over one saddle at one site, by harmonic transition-state theory. Each takes its method's energies, and r²SCAN+rVV10's quantum vibrations of the atoms that the zero-point terms cover, with those under 50 cm⁻¹ raised to that. The spread is that of the methods with dispersion. It isn't the whole error, since tunnelling, other paths, anharmonic motion and the other atoms' entropy are left out. None is given where a barrier is too low for the theory, or from a molecule that the method binds by under 3kT. They haven't been checked against measurements, and aren't rates of growth or etching.", "tables": [{"of": "From the gas over the saddle. It's for a free site and an ideal gas at 1 Torr, and holds while adsorbed molecules mostly desorb again. None is given where they would mostly fill the site.", "rates": [{"celsius": 700, "log10_per_second": {"r²SCAN+rVV10": 2.1, "HSE06-D3(BJ)": 2.0, "rev-vdW-DF2": 3.0, "RPBE": 1.9, "ωB97M-V": 0.8}, "spread_in_decades": 2.2}, {"celsius": 900, "log10_per_second": {"r²SCAN+rVV10": 2.5, "HSE06-D3(BJ)": 2.4, "rev-vdW-DF2": 3.2, "RPBE": 2.3, "ωB97M-V": 1.4}, "spread_in_decades": 1.8}, {"celsius": 1100, "log10_per_second": {"r²SCAN+rVV10": 2.8, "HSE06-D3(BJ)": 2.7, "rev-vdW-DF2": 3.4, "RPBE": 2.7, "ωB97M-V": 1.9}, "spread_in_decades": 1.5}]}, {"of": "From the adsorbed complex over the saddle. The molecule can desorb instead, so this doesn't rank gases by how readily they react.", "rates": [{"celsius": 700, "log10_per_second": {"r²SCAN+rVV10": 7.3, "HSE06-D3(BJ)": 6.8, "rev-vdW-DF2": 8.6, "RPBE": 9.9, "ωB97M-V": 5.7}, "spread_in_decades": 2.9}, {"celsius": 900, "log10_per_second": {"r²SCAN+rVV10": 8.4, "HSE06-D3(BJ)": 8.0, "rev-vdW-DF2": 9.5, "RPBE": 10.6, "ωB97M-V": 7.1}, "spread_in_decades": 2.4}, {"celsius": 1100, "log10_per_second": {"r²SCAN+rVV10": 9.2, "HSE06-D3(BJ)": 8.8, "rev-vdW-DF2": 10.1, "RPBE": null, "ωB97M-V": 8.0}, "spread_in_decades": 2.1}]}]}, "notes": ["In the potential, 8 of the 14 paths that were found reached the product with no saddle."], "states": {"about": "All of these are r²SCAN+rVV10's, unless a key names another method. An atom's number is its place in the cell, and a bonded neighbour is any atom within about 1.3 times the sum of the covalent radii, which at a saddle can be a mere contact. Energies count from the surface before the step, with any arriving gas far away. An imaginary wavenumber is from DFT's curvature along a direction that the optimiser's model gave, so its size is a lower limit. Stiff vibrations are the harmonic ones above 1300 cm⁻¹, of the atoms around the reacting bonds alone. Atoms' moments are Hirshfeld's. A slab's gap and edges are those of the whole thin slab at its k-points, surface states and underside included, so they aren't the material's own. Those points omit Γ, so they can overstate even the slab's gap, and serve only to compare states. Where a molecule has no bound empty level, its LUMO is a state of its box. The dipole is the whole cell's, and is positive where its positive end is on top.", "in_order": [{"state": "the surface before the step", "is": "a minimum", "lengths_Å": {"N119–H125": 1.02}, "stiff_vibrations_per_cm": [3512], "bonded_neighbours_Å": {"N119": "H125 1.02, Ga10 2.06, Ga7 2.06, Ga6 2.06", "H125": "N119 1.02"}, "bader_charges_e": {"N119": -1.41, "H125": 0.37}, "gap_eV": {"r²SCAN+rVV10": 2.74, "HSE06-D3(BJ)": 3.58}, "band_edges_from_the_vacuum_eV": {"r²SCAN+rVV10": {"highest_filled": -5.55, "lowest_empty": -2.81}, "HSE06-D3(BJ)": {"highest_filled": -6.02, "lowest_empty": -2.44}}, "dipole_e_Å": 1.57}, {"state": "the arriving gas", "is": "a molecule of CH₃", "stiff_vibrations_per_cm": [1402, 1403, 3118, 3297, 3297], "bonded_neighbours_Å": {"C127": "H128 1.08, H130 1.08, H129 1.08"}, "bader_charges_e": {"C127": -0.1}, "moments_muB": {"molecule": 1.0, "C127": 0.82}, "homo_lumo_gap_eV": {"r²SCAN+rVV10": 3.84, "HSE06-D3(BJ)": 4.4}}, {"state": "the adsorbed complex", "is": "a minimum off the path, the lowest that was found with the gas whole, which may lie at another site", "energy_eV": -0.98, "lengths_Å": {"C127–Ga10": 1.98, "H129–Ga10": 2.56}, "stiff_vibrations_per_cm": [1445, 1448, 3010, 3084, 3117, 3446], "bonded_neighbours_Å": {"Ga10": "C127 1.98, N22 1.99, N20 2.00, N24 2.01", "C127": "H128 1.09, H130 1.09, H129 1.10, Ga10 1.98", "H129": "C127 1.10"}, "bader_charges_e": {"Ga10": 1.55, "C127": -0.4, "H129": -0.03, "sum over the atoms from the gas": -0.43}, "moments_muB": {"cell": 1.0, "N119": 0.72, "N17": 0.14}, "gap_eV": {"r²SCAN+rVV10": 1.71, "HSE06-D3(BJ)": 2.62}, "dipole_e_Å": 1.5, "other_bonds_since_the_reactants": "Ga10–C127 formed, and Ga10–N119 parted"}, {"state": "the path's start", "is": "a minimum", "energy_eV": -0.1, "lengths_Å": {"C127–H125": 2.33, "N119–H125": 1.02}}, {"state": "the saddle", "is": "a saddle", "energy_eV": 0.36, "lengths_Å": {"C127–H125": 1.28, "N119–H125": 1.3}, "angles_deg": {"N119–H125–C127": 180}, "imaginary_wavenumber_per_cm": 1363, "stiff_vibrations_per_cm": [1435, 1438, 3059, 3190, 3192], "bonded_neighbours_Å": {"N119": "H125 1.30, Ga10 2.05, Ga7 2.05, Ga6 2.06", "H125": "C127 1.28, N119 1.30", "C127": "H129 1.09, H128 1.09, H130 1.09, H125 1.28"}, "bader_charges_e": {"N119": -1.25, "H125": 0.27, "C127": -0.12}, "moments_muB": {"cell": 1.0, "N119": 0.44, "C127": 0.35}, "gap_eV": {"r²SCAN+rVV10": 1.88, "HSE06-D3(BJ)": 2.8}, "dipole_e_Å": 1.53}, {"state": "the path's end", "is": "a minimum", "energy_eV": 0.08, "lengths_Å": {"C127–H125": 1.09, "N119–H125": 2.22}, "bonded_neighbours_Å": {"N119": "Ga10 2.05, Ga7 2.05, Ga6 2.05", "H125": "C127 1.09", "C127": "H128 1.09, H130 1.09, H129 1.09, H125 1.09"}, "bader_charges_e": {"N119": -1.11, "H125": 0.04, "C127": 0.0}, "moments_muB": {"cell": 1.0, "N119": 0.76}, "gap_eV": {"r²SCAN+rVV10": 2.02, "HSE06-D3(BJ)": 2.93}, "dipole_e_Å": 1.36}, {"state": "the surface after the step", "is": "a minimum", "bonded_neighbours_Å": {"N119": "Ga10 2.05, Ga6 2.05, Ga7 2.05"}, "bader_charges_e": {"N119": -1.1}, "moments_muB": {"cell": 1.0, "N119": 0.8}, "gap_eV": {"r²SCAN+rVV10": 2.04, "HSE06-D3(BJ)": 2.96}, "band_edges_from_the_vacuum_eV": {"r²SCAN+rVV10": {"highest_filled": -5.86, "lowest_empty": -3.82}, "HSE06-D3(BJ)": {"highest_filled": -6.3, "lowest_empty": -3.34}}, "dipole_e_Å": 1.38}, {"state": "the leaving gas", "is": "a molecule of CH₄", "lengths_Å": {"C127–H125": 1.09}, "bonded_neighbours_Å": {"H125": "C127 1.09", "C127": "H130 1.09, H129 1.09, H128 1.09, H125 1.09"}, "bader_charges_e": {"H125": 0.0, "C127": 0.02}, "homo_lumo_gap_eV": {"r²SCAN+rVV10": 9.74, "HSE06-D3(BJ)": 10.18}}]}, "structures": {"about": "Positions in Å of the reacting groups and the atoms that hold them, with the vacuum along +z. The slab is periodic in its plane, so two bonded atoms may be printed a cell apart. The minima and saddles are r²SCAN+rVV10's.", "the path's start": "Ga6 3.59 3.32 16.45; Ga7 1.09 4.77 16.45; Ga10 3.59 6.21 16.45; N119 2.75 4.77 17.66; H125 2.75 4.77 18.68; C127 2.65 4.77 21.01; H128 2.21 3.79 21.00; H129 3.72 4.87 21.07; H130 2.03 5.65 21.00", "the saddle": "Ga6 3.59 3.32 16.45; Ga7 1.08 4.77 16.45; Ga10 3.59 6.22 16.45; N119 2.75 4.77 17.64; H125 2.74 4.77 18.94; C127 2.73 4.77 20.22; H128 2.27 3.83 20.49; H129 3.77 4.85 20.51; H130 2.13 5.64 20.49", "the path's end": "Ga6 3.60 3.30 16.45; Ga7 1.06 4.77 16.45; Ga10 3.60 6.23 16.45; N119 2.75 4.77 17.60; H125 2.72 4.77 19.82; C127 2.72 4.78 20.91; H128 2.27 3.85 21.27; H129 3.74 4.85 21.28; H130 2.14 5.63 21.27"}, "notes_on_the_results": {"doubts": ["The path's start lies 0.88 eV above the adsorbed complex. No path up to it was converged, so a higher saddle may lie there. Or a much easier way may start from that complex.", "In the adsorbed complex the surface's own atoms have moments of 1.0 μB in all, where they had almost none. So an electron has already passed, or a bond has opened, and any value that counts from that state isn't from the unreacted gas.", "In the adsorbed complex, from which the barrier counts, the gas is bonded to Ga10 and not to the reacting site. It binds there by 0.98 eV in r²SCAN+rVV10, so much of that value may be its release, and not the reaction's own barrier."]}, "run_times": ["relaxations with the learned potential PET-MAD and D3(BJ) (126 atoms): 47 s on 8 vCPUs (AMD EPYC).", "search for the step's paths with the learned potential PET-MAD and D3(BJ) (130 atoms): 6,961 s on 16 vCPUs (Intel Xeon).", "r²SCAN+rVV10 relaxation in our DFT code, with the learned potential PET-MAD choosing the steps, 3 runs (125 to 130 atoms): 64 to 761 s each on 16 vCPUs (AMD EPYC, Intel Xeon).", "r²SCAN+rVV10 single point in our DFT code, with a search for lower electronic states, 6 runs (125 to 130 atoms): 110 to 345 s each on 16 vCPUs (AMD EPYC, Intel Xeon).", "r²SCAN+rVV10 relaxation of a molecule in our DFT code, with the learned potential PET-MAD choosing the steps, 2 runs (4 to 5 atoms): 18 to 54 s each on 8 vCPUs (AMD EPYC).", "r²SCAN+rVV10 single point of a molecule in our DFT code, with a search for lower electronic states, 2 runs (4 to 5 atoms): 18 to 43 s each on 8 vCPUs (AMD EPYC).", "r²SCAN+rVV10 search for saddles and their ends in our DFT code, with the learned potential PET-MAD choosing the steps (130 atoms): 4,006 s on 16 vCPUs (AMD EPYC).", "rev-vdW-DF2 single point of a molecule in our DFT code, with a search for lower electronic states, 2 runs (4 to 5 atoms): 14 to 28 s each on 8 vCPUs (AMD EPYC, Intel Xeon).", "RPBE single point of a molecule in our DFT code, with a search for lower electronic states, 2 runs (4 to 5 atoms): 12 to 18 s each on 8 vCPUs (AMD EPYC, Intel Xeon).", "HSE06-D3(BJ) single point of a molecule in our DFT code, with a search for lower electronic states, 2 runs (4 to 5 atoms): 11 to 21 s each on 8 vCPUs (AMD EPYC).", "ωB97M-V single point of a molecule in our DFT code, with a search for lower electronic states, 2 runs (4 to 5 atoms): 31 to 45 s each on 8 vCPUs (AMD EPYC).", "rev-vdW-DF2 single point in our DFT code, with a search for lower electronic states (126 atoms): 88 s on 16 vCPUs (AMD EPYC).", "RPBE single point in our DFT code, with a search for lower electronic states (126 atoms): 124 s on 16 vCPUs (AMD EPYC).", "HSE06-D3(BJ) single point in our DFT code, with a search for lower electronic states (126 atoms): 30 s on one H200.", "ωB97M-V single point in our DFT code, with a search for lower electronic states (126 atoms): 78 s on one H200.", "rev-vdW-DF2 single points on 4 structures in our DFT code, with a search for lower electronic states (130 atoms): 965 s on 16 vCPUs (Intel Xeon).", "RPBE single points on 4 structures in our DFT code, with a search for lower electronic states (130 atoms): 634 s on 16 vCPUs (AMD EPYC).", "HSE06-D3(BJ) single points on 4 structures in our DFT code, with a search for lower electronic states (130 atoms): 3,920 s on 32 vCPUs (Intel Xeon).", "ωB97M-V single points on 4 structures in our DFT code, with a search for lower electronic states (130 atoms): 7,472 s on 32 vCPUs (AMD EPYC).", "r²SCAN+rVV10 force constants by finite differences in our DFT code, 5 runs (125 to 130 atoms): 408 to 3,235 s each on 16 vCPUs (AMD EPYC, Intel Xeon).", "r²SCAN+rVV10 force constants by finite differences in our DFT code, 2 runs (4 to 5 atoms): 65 to 89 s each on 8 vCPUs (AMD EPYC)."]}